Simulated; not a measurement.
{"material": "amorphous La₀.₇Ti₀.₃O₁.₄₁N₀.₁₆ on GaN", "family": "amorphous insulators on GaN and silicon carbide", "design": {"channel": "GaN", "host": "La", "guest": "Ti", "share": 0.3, "nitrogen": 0.1}, "what": "one periodic stack of amorphous La₀.₇Ti₀.₃O₁.₄₁N₀.₁₆ and GaN(0001), with two interfaces", "formula": "Ga120La27Ti12H18N127O63", "method": "Quenched from the melt with the learned potential PET-MAD, and partly relaxed in r²SCAN with the channel's inner planes held. The barriers use this stack's line-up, HSE06 edges for the channel, and dielectric-dependent PBE0 edges for the vibrating glass. The channel is two mirrored halves, whose backs are capped with hydrogen and face each other across a gap.", "check_against_measurements": {"summary": "Barriers for holes were compared with 18 photoemission values from three groups, mostly of simple oxides on GaN. A change of insulator within one group's values was 0.63 eV off, against 1.03 eV for predicting no change, but among the metal oxides alone it was hardly better than predicting no change. Barriers for electrons failed the same check (1.6 eV off, no better than no change), and oxynitrides, the interface's own dipole and the other properties are unchecked.", "properties": {"barrier for holes": {"bar": "missed, with an error in a change of 0.63 eV, where 0.5 was allowed and predicting no change gives 1.03", "least_change_taken_as_resolved": "0.65 eV"}}, "failed": {"barrier for electrons": "an error in a change of 1.63 eV, against a bar of 0.50 and 1.60 for predicting no change"}}, "known_limit": "Against 12 measured cases on GaN and SiC, ten of this method's conduction edges were within about 0.8 eV, as often high as low. MgO's was about 3 eV too low, and that of an oxide of Al and Ti 1.5 eV too high. So a change in the barrier for electrons between insulators was no better than predicting none.", "caveats": ["By our own rule, a cell is partly crystallised if its cations' strongest Bragg peak is over half a perfect crystal's. Glassy ones have 0.15 to 0.4 of it, and some lie between.", "The hybrid's gaps of these glasses can miss those of real films by about 2 eV either way. Silica's is 9.9 eV against a measured 8.9 (Afanas'ev and Stesmans, 2000), and MgO's barriers on GaN are 2.3 eV for holes and 0.1 for electrons, against a measured 1.2 and 2.8 (Supardan and colleagues, 2019)."], "against_photoemission": "This very pair wasn't compared. In the check's La₂O₃ on GaN, the barrier for holes is 0.97 eV below one group's measured value. Nitrogen moves the valence edge, and this design may miss by another amount.", "quench_ps": 13.8, "partly_crystallised": false, "strongest_bragg_peak_of_the_cations": 0.234, "barriers_ev": {"electrons": 1.288, "holes": 0.386}, "r2scan_gap_at_one_k_point_ev": 1.337, "largest_force_left_ev_angstrom": 0.102, "structure_from_learned_potential": {"lattice_angstrom": [[9.567, 5.524, 0.0], [-9.567, 5.524, 0.0], [0.0, 0.0, 47.39]], "sites_fractional": [["Ga", 0.0123, 0.5027, 0.5932], ["Ga", 0.1712, 0.8388, 0.5955], ["Ga", 0.0022, 0.0054, 0.5927], ["Ga", 0.1726, 0.3298, 0.592], ["Ga", 0.3354, 0.6695, 0.5908], ["Ga", 0.3438, 0.166, 0.5919], ["Ga", 0.498, 0.5, 0.5842], ["Ga", 0.6716, 0.8384, 0.5903], ["Ga", 0.4981, 0.994, 0.5907], ["Ga", 0.6702, 0.3363, 0.5938], ["Ga", 0.8394, 0.6672, 0.5847], ["Ga", 0.8336, 0.1701, 0.5944], ["N", 0.1693, 0.6723, 0.5792], ["N", 0.3336, 0.9969, 0.5778], ["N", 0.1744, 0.1643, 0.5782], ["N", 0.3339, 0.5022, 0.5769], ["N", 0.5035, 0.8309, 0.5767], ["N", 0.5071, 0.3379, 0.5782], ["N", 0.6702, 0.667, 0.5786], ["N", 0.8356, 0.0053, 0.5784], ["N", 0.6644, 0.168, 0.5792], ["N", 0.8404, 0.4999, 0.579], ["N", 0.0028, 0.8371, 0.5791], ["N", 0.0056, 0.3333, 0.5792], ["Ga", 0.1665, 0.668, 0.5378], ["Ga", 0.333, 0.9989, 0.5372], ["Ga", 0.1679, 0.1664, 0.5374], ["Ga", 0.3309, 0.5, 0.5358], ["Ga", 0.4999, 0.8333, 0.5364], ["Ga", 0.5007, 0.3313, 0.5364], ["Ga", 0.6672, 0.6683, 0.5354], ["Ga", 0.8345, 0.0022, 0.5374], ["Ga", 0.6666, 0.1663, 0.5379], ["Ga", 0.8342, 0.4974, 0.5368], ["Ga", 0.0037, 0.8368, 0.537], ["Ga", 0.0003, 0.3327, 0.5379], ["N", 0.0, 0.5, 0.5237], ["N", 0.1667, 0.8333, 0.5237], ["N", 0.0, 0.0, 0.5237], ["N", 0.1667, 0.3333, 0.5237], ["N", 0.3333, 0.6667, 0.5237], ["N", 0.3333, 0.1667, 0.5237], ["N", 0.5, 0.5, 0.5237], ["N", 0.6667, 0.8333, 0.5237], ["N", 0.5, 0.0, 0.5237], ["N", 0.6667, 0.3333, 0.5237], ["N", 0.8333, 0.6667, 0.5237], ["N", 0.8333, 0.1667, 0.5237], ["Ga", 0.0, 0.5, 0.4824], ["Ga", 0.1667, 0.8333, 0.4824], ["Ga", 0.0, 0.0, 0.4824], ["Ga", 0.1667, 0.3333, 0.4824], ["Ga", 0.3333, 0.6667, 0.4824], ["Ga", 0.3333, 0.1667, 0.4824], ["Ga", 0.5, 0.5, 0.4824], ["Ga", 0.6667, 0.8333, 0.4824], ["Ga", 0.5, 0.0, 0.4824], ["Ga", 0.6667, 0.3333, 0.4824], ["Ga", 0.8333, 0.6667, 0.4824], ["Ga", 0.8333, 0.1667, 0.4824], ["N", 0.1667, 0.6667, 0.4689], ["N", 0.3333, 1.0, 0.4689], ["N", 0.1667, 0.1667, 0.4689], ["N", 0.3333, 0.5, 0.4689], ["N", 0.5, 0.8333, 0.4689], ["N", 0.5, 0.3333, 0.4689], ["N", 0.6667, 0.6667, 0.4689], ["N", 0.8333, 1.0, 0.4689], ["N", 0.6667, 0.1667, 0.4689], ["N", 0.8333, 0.5, 0.4689], ["N", 0.0, 0.8333, 0.4689], ["N", 1.0, 0.3333, 0.4689], ["Ga", 0.1667, 0.6667, 0.4276], ["Ga", 0.3333, 1.0, 0.4276], ["Ga", 0.1667, 0.1667, 0.4276], ["Ga", 0.3333, 0.5, 0.4276], ["Ga", 0.5, 0.8333, 0.4276], ["Ga", 0.5, 0.3333, 0.4276], ["Ga", 0.6667, 0.6667, 0.4276], ["Ga", 0.8333, 1.0, 0.4276], ["Ga", 0.6667, 0.1667, 0.4276], ["Ga", 0.8333, 0.5, 0.4276], ["Ga", 0.0, 0.8333, 0.4276], ["Ga", 1.0, 0.3333, 0.4276], ["N", 0.0, 0.5, 0.4141], ["N", 0.1667, 0.8333, 0.4141], ["N", 0.0, 0.0, 0.4141], ["N", 0.1667, 0.3333, 0.4141], ["N", 0.3333, 0.6667, 0.4141], ["N", 0.3333, 0.1667, 0.4141], ["N", 0.5, 0.5, 0.4141], ["N", 0.6667, 0.8333, 0.4141], ["N", 0.5, 0.0, 0.4141], ["N", 0.6667, 0.3333, 0.4141], ["N", 0.8333, 0.6667, 0.4141], ["N", 0.8333, 0.1667, 0.4141], ["Ga", 0.0, 0.5, 0.3728], ["Ga", 0.1667, 0.8333, 0.3728], ["Ga", 0.0, 0.0, 0.3728], ["Ga", 0.1667, 0.3333, 0.3728], ["Ga", 0.3333, 0.6667, 0.3728], ["Ga", 0.3333, 0.1667, 0.3728], ["Ga", 0.5, 0.5, 0.3728], ["Ga", 0.6667, 0.8333, 0.3728], ["Ga", 0.5, 0.0, 0.3728], ["Ga", 0.6667, 0.3333, 0.3728], ["Ga", 0.8333, 0.6667, 0.3728], ["Ga", 0.8333, 0.1667, 0.3728], ["N", 0.1667, 0.6667, 0.3593], ["N", 0.3333, 1.0, 0.3593], ["N", 0.1667, 0.1667, 0.3593], ["N", 0.3333, 0.5, 0.3593], ["N", 0.5, 0.8333, 0.3593], ["N", 0.5, 0.3333, 0.3593], ["N", 0.6667, 0.6667, 0.3593], ["N", 0.8333, 1.0, 0.3593], ["N", 0.6667, 0.1667, 0.3593], ["N", 0.8333, 0.5, 0.3593], ["N", 0.0, 0.8333, 0.3593], ["N", 1.0, 0.3333, 0.3593], ["H", 0.3333, 1.0, 0.3378], ["H", 0.1667, 0.1667, 0.3378], ["H", 0.3333, 0.5, 0.3378], ["H", 0.5, 0.8333, 0.3378], ["H", 0.6667, 0.6667, 0.3378], ["H", 0.6667, 0.1667, 0.3378], ["H", 0.8333, 0.5, 0.3378], ["H", 0.0, 0.8333, 0.3378], ["H", 1.0, 0.3333, 0.3378], ["Ga", 0.0043, 0.4928, 0.9985], ["Ga", 0.1667, 0.8333, 0.9978], ["Ga", 0.0019, 0.0005, 0.9976], ["Ga", 0.1709, 0.3319, 0.0023], ["Ga", 0.336, 0.6657, 0.0084], ["Ga", 0.3363, 0.1668, 0.9983], ["Ga", 0.5098, 0.5243, 0.0036], ["Ga", 0.6517, 0.8121, 0.0024], ["Ga", 0.4972, 0.9934, 0.0007], ["Ga", 0.67, 0.3469, 0.9981], ["Ga", 0.838, 0.6725, 0.0015], ["Ga", 0.8255, 0.1564, 0.9936], ["N", 0.1671, 0.6657, 0.0128], ["N", 0.3325, 0.9987, 0.0128], ["N", 0.1681, 0.163, 0.0133], ["N", 0.334, 0.4999, 0.0166], ["N", 0.5002, 0.8327, 0.0164], ["N", 0.4998, 0.3436, 0.0119], ["N", 0.6785, 0.6682, 0.0183], ["N", 0.8248, 0.9898, 0.0106], ["N", 0.6647, 0.1701, 0.0108], ["N", 0.8422, 0.5041, 0.0125], ["N", 0.0062, 0.8378, 0.0133], ["N", 0.996, 0.3234, 0.0123], ["Ga", 0.1643, 0.6668, 0.0552], ["Ga", 0.3327, 0.9997, 0.0542], ["Ga", 0.1667, 0.1649, 0.0545], ["Ga", 0.3331, 0.4983, 0.0572], ["Ga", 0.5018, 0.8352, 0.057], ["Ga", 0.5, 0.3338, 0.0541], ["Ga", 0.6686, 0.6671, 0.0576], ["Ga", 0.8332, 0.9998, 0.0532], ["Ga", 0.6678, 0.1679, 0.0532], ["Ga", 0.8341, 0.5003, 0.0542], ["Ga", 0.0011, 0.8348, 0.0544], ["Ga", 0.9981, 0.3312, 0.0539], ["N", 0.0, 0.5, 0.0683], ["N", 0.1667, 0.8333, 0.0683], ["N", 0.0, 0.0, 0.0683], ["N", 0.1667, 0.3333, 0.0683], ["N", 0.3333, 0.6667, 0.0683], ["N", 0.3333, 0.1667, 0.0683], ["N", 0.5, 0.5, 0.0683], ["N", 0.6667, 0.8333, 0.0683], ["N", 0.5, 0.0, 0.0683], ["N", 0.6667, 0.3333, 0.0683], ["N", 0.8333, 0.6667, 0.0683], ["N", 0.8333, 0.1667, 0.0683], ["Ga", 0.0, 0.5, 0.1096], ["Ga", 0.1667, 0.8333, 0.1096], ["Ga", 0.0, 0.0, 0.1096], ["Ga", 0.1667, 0.3333, 0.1096], ["Ga", 0.3333, 0.6667, 0.1096], ["Ga", 0.3333, 0.1667, 0.1096], ["Ga", 0.5, 0.5, 0.1096], ["Ga", 0.6667, 0.8333, 0.1096], ["Ga", 0.5, 0.0, 0.1096], ["Ga", 0.6667, 0.3333, 0.1096], ["Ga", 0.8333, 0.6667, 0.1096], ["Ga", 0.8333, 0.1667, 0.1096], ["N", 0.1667, 0.6667, 0.1231], ["N", 0.3333, 1.0, 0.1231], ["N", 0.1667, 0.1667, 0.1231], ["N", 0.3333, 0.5, 0.1231], ["N", 0.5, 0.8333, 0.1231], ["N", 0.5, 0.3333, 0.1231], ["N", 0.6667, 0.6667, 0.1231], ["N", 0.8333, 1.0, 0.1231], ["N", 0.6667, 0.1667, 0.1231], ["N", 0.8333, 0.5, 0.1231], ["N", 0.0, 0.8333, 0.1231], ["N", 1.0, 0.3333, 0.1231], ["Ga", 0.1667, 0.6667, 0.1644], ["Ga", 0.3333, 1.0, 0.1644], ["Ga", 0.1667, 0.1667, 0.1644], ["Ga", 0.3333, 0.5, 0.1644], ["Ga", 0.5, 0.8333, 0.1644], ["Ga", 0.5, 0.3333, 0.1644], ["Ga", 0.6667, 0.6667, 0.1644], ["Ga", 0.8333, 1.0, 0.1644], ["Ga", 0.6667, 0.1667, 0.1644], ["Ga", 0.8333, 0.5, 0.1644], ["Ga", 0.0, 0.8333, 0.1644], ["Ga", 1.0, 0.3333, 0.1644], ["N", 0.0, 0.5, 0.1779], ["N", 0.1667, 0.8333, 0.1779], ["N", 0.0, 0.0, 0.1779], ["N", 0.1667, 0.3333, 0.1779], ["N", 0.3333, 0.6667, 0.1779], ["N", 0.3333, 0.1667, 0.1779], ["N", 0.5, 0.5, 0.1779], ["N", 0.6667, 0.8333, 0.1779], ["N", 0.5, 0.0, 0.1779], ["N", 0.6667, 0.3333, 0.1779], ["N", 0.8333, 0.6667, 0.1779], ["N", 0.8333, 0.1667, 0.1779], ["Ga", 0.0, 0.5, 0.2192], ["Ga", 0.1667, 0.8333, 0.2192], ["Ga", 0.0, 0.0, 0.2192], ["Ga", 0.1667, 0.3333, 0.2192], ["Ga", 0.3333, 0.6667, 0.2192], ["Ga", 0.3333, 0.1667, 0.2192], ["Ga", 0.5, 0.5, 0.2192], ["Ga", 0.6667, 0.8333, 0.2192], ["Ga", 0.5, 0.0, 0.2192], ["Ga", 0.6667, 0.3333, 0.2192], ["Ga", 0.8333, 0.6667, 0.2192], ["Ga", 0.8333, 0.1667, 0.2192], ["N", 0.1667, 0.6667, 0.2327], ["N", 0.3333, 1.0, 0.2327], ["N", 0.1667, 0.1667, 0.2327], ["N", 0.3333, 0.5, 0.2327], ["N", 0.5, 0.8333, 0.2327], ["N", 0.5, 0.3333, 0.2327], ["N", 0.6667, 0.6667, 0.2327], ["N", 0.8333, 1.0, 0.2327], ["N", 0.6667, 0.1667, 0.2327], ["N", 0.8333, 0.5, 0.2327], ["N", 0.0, 0.8333, 0.2327], ["N", 1.0, 0.3333, 0.2327], ["H", 0.3333, 1.0, 0.2542], ["H", 0.1667, 0.1667, 0.2542], ["H", 0.3333, 0.5, 0.2542], ["H", 0.5, 0.8333, 0.2542], ["H", 0.6667, 0.6667, 0.2542], ["H", 0.6667, 0.1667, 0.2542], ["H", 0.8333, 0.5, 0.2542], ["H", 0.0, 0.8333, 0.2542], ["H", 1.0, 0.3333, 0.2542], ["O", 0.5936, 0.9449, 0.6749], ["O", 0.6728, 0.3789, 0.9596], ["O", 0.4008, 0.1717, 0.6287], ["La", 0.1595, 0.8095, 0.6782], ["O", 0.3766, 0.5743, 0.9195], ["O", 0.3447, 0.6613, 0.6293], ["O", 0.2279, 0.3372, 0.6281], ["O", 0.1519, 0.8108, 0.9587], ["O", 0.8919, 0.6438, 0.6977], ["O", 0.441, 0.2137, 0.8552], ["Ti", 0.8059, 0.0459, 0.8339], ["La", 0.5833, 0.5142, 0.6857], ["O", 0.9562, 0.1431, 0.7704], ["O", 0.0674, 0.2301, 0.6819], ["La", 0.4209, 0.8252, 0.7935], ["O", 0.6831, 0.4902, 0.851], ["La", 0.2101, 0.6505, 0.8621], ["La", 0.5684, 0.8171, 0.7149], ["O", 0.6645, 0.8236, 0.6293], ["O", 0.5315, 0.6039, 0.7895], ["O", 0.1624, 0.8574, 0.6333], ["N", 0.8151, 0.1906, 0.6333], ["La", 0.104, 0.3525, 0.7929], ["O", 0.9427, 0.8167, 0.9113], ["Ti", 0.5095, 0.8004, 0.6468], ["La", 0.2262, 0.4694, 0.6649], ["N", 0.6749, 0.2759, 0.8922], ["O", 0.202, 0.228, 0.9133], ["O", 0.6742, 0.7388, 0.8926], ["La", 0.8874, 0.7769, 0.8652], ["O", 0.2198, 0.3653, 0.9652], ["O", 0.3699, 0.5317, 0.8563], ["La", 0.7958, 0.7723, 0.7833], ["O", 0.4848, 0.9419, 0.9635], ["O", 0.2581, 0.2691, 0.8187], ["Ti", 0.9016, 0.8101, 0.7072], ["O", 0.2167, 0.0702, 0.748], ["N", 0.8689, 0.3712, 0.8081], ["La", 0.1915, 0.2765, 0.8674], ["O", 0.3596, 0.3581, 0.6835], ["La", 0.3283, 0.7668, 0.9337], ["O", 0.0662, 0.3905, 0.883], ["Ti", 0.5782, 0.3568, 0.8769], ["O", 0.3572, 0.1696, 0.9593], ["Ti", 0.6927, 0.2315, 0.7939], ["Ti", 0.4297, 0.5467, 0.7563], ["La", 0.6109, 0.1632, 0.9407], ["O", 0.6072, 0.3571, 0.7164], ["O", 0.0595, 0.869, 0.7957], ["Ti", 0.8549, 0.361, 0.6471], ["O", 0.9753, 0.2033, 0.8339], ["O", 0.7456, 0.798, 0.6913], ["La", 0.0376, 0.2999, 0.9358], ["O", 0.4967, 0.4407, 0.8966], ["O", 0.8229, 0.3322, 0.6844], ["La", 0.4192, 0.3999, 0.9424], ["O", 0.5643, 0.6016, 0.7298], ["O", 0.7002, 0.3722, 0.6326], ["O", 0.0, 0.0276, 0.6304], ["N", 0.3645, 0.6734, 0.7512], ["O", 0.6647, 0.0657, 0.8132], ["La", 0.7858, 0.8553, 0.9385], ["La", 0.2469, 0.0372, 0.8243], ["La", 0.4556, 0.155, 0.7386], ["O", 0.3749, 0.0295, 0.6939], ["Ti", 0.1338, 0.8904, 0.7607], ["O", 0.1159, 0.7368, 0.74], ["O", 0.8515, 0.5946, 0.7825], ["O", 0.2822, 0.3704, 0.7577], ["O", 0.8223, 0.6985, 0.9634], ["O", 0.9435, 0.8608, 0.7457], ["La", 0.9371, 0.6142, 0.9366], ["O", 0.3257, 0.9392, 0.7734], ["La", 0.0908, 0.1652, 0.7261], ["O", 0.1034, 0.9957, 0.8608], ["La", 0.1803, 0.0082, 0.9266], ["N", 0.8152, 0.1429, 0.9536], ["O", 0.479, 0.9442, 0.6283], ["La", 0.8668, 0.34, 0.8613], ["N", 0.7025, 0.1943, 0.756], ["Ti", 0.4816, 0.6296, 0.888], ["O", 0.1996, 0.6269, 0.6981], ["O", 0.0073, 0.0083, 0.9583], ["La", 0.8398, 0.4411, 0.7267], ["La", 0.495, 0.4145, 0.8175], ["O", 0.0293, 0.4953, 0.9596], ["O", 0.7512, 0.0667, 0.8677], ["La", 0.5461, 0.1272, 0.6591], ["Ti", 0.9673, 0.5672, 0.8067], ["O", 0.5388, 0.2537, 0.7927], ["O", 0.4679, 0.6634, 0.6754], ["N", 0.0503, 0.9533, 0.6906], ["O", 0.978, 0.6144, 0.8445], ["Ti", 0.1858, 0.6161, 0.736], ["O", 0.1313, 0.6847, 0.9032], ["O", 0.0534, 0.4406, 0.7456], ["O", 0.3934, 0.9926, 0.9114], ["O", 0.4372, 0.7792, 0.8848], ["La", 0.2134, 0.1457, 0.6561], ["La", 0.5098, 0.0191, 0.8711], ["O", 0.3429, 0.8815, 0.836], ["O", 0.1532, 0.6, 0.8032], ["O", 0.0237, 0.5002, 0.6327], ["O", 0.6588, 0.896, 0.7649], ["Ti", 0.7837, 0.0768, 0.7546], ["La", 0.854, 0.0352, 0.6645], ["O", 0.5428, 0.6678, 0.9731], ["O", 0.8045, 0.8811, 0.8285], ["O", 0.8226, 0.0556, 0.7192]]}, "structure_after_r2scan": {"lattice_angstrom": [[9.567, 5.524, 0.0], [-9.567, 5.524, 0.0], [0.0, 0.0, 47.39]], "sites_fractional": [["Ga", 0.0096, 0.5011, 0.5932], ["Ga", 0.168, 0.8365, 0.5953], ["Ga", 0.9993, 0.0039, 0.5938], ["Ga", 0.1681, 0.3284, 0.5924], ["Ga", 0.3329, 0.6685, 0.5911], ["Ga", 0.3383, 0.1639, 0.5932], ["Ga", 0.4956, 0.4977, 0.5851], ["Ga", 0.668, 0.837, 0.5917], ["Ga", 0.496, 0.9945, 0.5914], ["Ga", 0.6667, 0.333, 0.5929], ["Ga", 0.8379, 0.6664, 0.5855], ["Ga", 0.8315, 0.1672, 0.593], ["N", 0.1668, 0.6703, 0.5789], ["N", 0.3313, 0.9967, 0.5782], ["N", 0.1711, 0.1635, 0.5786], ["N", 0.332, 0.5009, 0.5774], ["N", 0.5015, 0.8309, 0.5772], ["N", 0.5029, 0.3349, 0.5783], ["N", 0.6677, 0.6661, 0.5791], ["N", 0.8326, 0.001, 0.5783], ["N", 0.6619, 0.1659, 0.5784], ["N", 0.8378, 0.4989, 0.5789], ["N", 0.0004, 0.8364, 0.579], ["N", 0.0031, 0.3326, 0.5785], ["Ga", 0.1662, 0.6678, 0.5379], ["Ga", 0.3328, 0.9991, 0.5377], ["Ga", 0.1675, 0.1661, 0.5379], ["Ga", 0.3307, 0.4999, 0.5364], ["Ga", 0.5, 0.8335, 0.5369], ["Ga", 0.5, 0.3309, 0.5368], ["Ga", 0.667, 0.6684, 0.5361], ["Ga", 0.834, 0.0013, 0.5376], ["Ga", 0.6659, 0.1657, 0.5377], ["Ga", 0.8343, 0.4978, 0.537], ["Ga", 0.0032, 0.8369, 0.5374], ["Ga", 0.0003, 0.3328, 0.5378], ["N", 0.0, 0.5, 0.5237], ["N", 0.1667, 0.8333, 0.5237], ["N", 0.0, 0.0, 0.5237], ["N", 0.1667, 0.3333, 0.5237], ["N", 0.3333, 0.6667, 0.5237], ["N", 0.3333, 0.1667, 0.5237], ["N", 0.5, 0.5, 0.5237], ["N", 0.6667, 0.8333, 0.5237], ["N", 0.5, 0.0, 0.5237], ["N", 0.6667, 0.3333, 0.5237], ["N", 0.8333, 0.6667, 0.5237], ["N", 0.8333, 0.1667, 0.5237], ["Ga", 0.0, 0.5, 0.4824], ["Ga", 0.1667, 0.8333, 0.4824], ["Ga", 0.0, 0.0, 0.4824], ["Ga", 0.1667, 0.3333, 0.4824], ["Ga", 0.3333, 0.6667, 0.4824], ["Ga", 0.3333, 0.1667, 0.4824], ["Ga", 0.5, 0.5, 0.4824], ["Ga", 0.6667, 0.8333, 0.4824], ["Ga", 0.5, 0.0, 0.4824], ["Ga", 0.6667, 0.3333, 0.4824], ["Ga", 0.8333, 0.6667, 0.4824], ["Ga", 0.8333, 0.1667, 0.4824], ["N", 0.1667, 0.6667, 0.4689], ["N", 0.3333, 1.0, 0.4689], ["N", 0.1667, 0.1667, 0.4689], ["N", 0.3333, 0.5, 0.4689], ["N", 0.5, 0.8333, 0.4689], ["N", 0.5, 0.3333, 0.4689], ["N", 0.6667, 0.6667, 0.4689], ["N", 0.8333, 1.0, 0.4689], ["N", 0.6667, 0.1667, 0.4689], ["N", 0.8333, 0.5, 0.4689], ["N", 0.0, 0.8333, 0.4689], ["N", 1.0, 0.3333, 0.4689], ["Ga", 0.1667, 0.6667, 0.4276], ["Ga", 0.3333, 1.0, 0.4276], ["Ga", 0.1667, 0.1667, 0.4276], ["Ga", 0.3333, 0.5, 0.4276], ["Ga", 0.5, 0.8333, 0.4276], ["Ga", 0.5, 0.3333, 0.4276], ["Ga", 0.6667, 0.6667, 0.4276], ["Ga", 0.8333, 1.0, 0.4276], ["Ga", 0.6667, 0.1667, 0.4276], ["Ga", 0.8333, 0.5, 0.4276], ["Ga", 0.0, 0.8333, 0.4276], ["Ga", 1.0, 0.3333, 0.4276], ["N", 0.0, 0.5, 0.4141], ["N", 0.1667, 0.8333, 0.4141], ["N", 0.0, 0.0, 0.4141], ["N", 0.1667, 0.3333, 0.4141], ["N", 0.3333, 0.6667, 0.4141], ["N", 0.3333, 0.1667, 0.4141], ["N", 0.5, 0.5, 0.4141], ["N", 0.6667, 0.8333, 0.4141], ["N", 0.5, 0.0, 0.4141], ["N", 0.6667, 0.3333, 0.4141], ["N", 0.8333, 0.6667, 0.4141], ["N", 0.8333, 0.1667, 0.4141], ["Ga", 0.0, 0.5, 0.3728], ["Ga", 0.1667, 0.8333, 0.3728], ["Ga", 0.0, 0.0, 0.3728], ["Ga", 0.1667, 0.3333, 0.3728], ["Ga", 0.3333, 0.6667, 0.3728], ["Ga", 0.3333, 0.1667, 0.3728], ["Ga", 0.5, 0.5, 0.3728], ["Ga", 0.6667, 0.8333, 0.3728], ["Ga", 0.5, 0.0, 0.3728], ["Ga", 0.6667, 0.3333, 0.3728], ["Ga", 0.8333, 0.6667, 0.3728], ["Ga", 0.8333, 0.1667, 0.3728], ["N", 0.1667, 0.6667, 0.3593], ["N", 0.3333, 1.0, 0.3593], ["N", 0.1667, 0.1667, 0.3593], ["N", 0.3333, 0.5, 0.3593], ["N", 0.5, 0.8333, 0.3593], ["N", 0.5, 0.3333, 0.3593], ["N", 0.6667, 0.6667, 0.3593], ["N", 0.8333, 1.0, 0.3593], ["N", 0.6667, 0.1667, 0.3593], ["N", 0.8333, 0.5, 0.3593], ["N", 0.0, 0.8333, 0.3593], ["N", 1.0, 0.3333, 0.3593], ["H", 0.3333, 1.0, 0.3378], ["H", 0.1667, 0.1667, 0.3378], ["H", 0.3333, 0.5, 0.3378], ["H", 0.5, 0.8333, 0.3378], ["H", 0.6667, 0.6667, 0.3378], ["H", 0.6667, 0.1667, 0.3378], ["H", 0.8333, 0.5, 0.3378], ["H", 0.0, 0.8333, 0.3378], ["H", 1.0, 0.3333, 0.3378], ["Ga", 0.0049, 0.498, 0.9981], ["Ga", 0.1655, 0.8326, 0.9978], ["Ga", 0.0001, 0.0007, 0.9979], ["Ga", 0.1641, 0.3317, 0.0027], ["Ga", 0.3502, 0.6646, 0.0027], ["Ga", 0.3342, 0.1678, 0.9985], ["Ga", 0.5021, 0.5175, 0.0057], ["Ga", 0.6498, 0.8165, 0.0039], ["Ga", 0.4941, 0.9934, 0.001], ["Ga", 0.6712, 0.3489, 0.9985], ["Ga", 0.8337, 0.6747, 0.001], ["Ga", 0.8219, 0.1571, 0.9934], ["N", 0.1758, 0.6671, 0.0112], ["N", 0.3297, 0.9999, 0.013], ["N", 0.1661, 0.1643, 0.0133], ["N", 0.3275, 0.4945, 0.0175], ["N", 0.4992, 0.8364, 0.0171], ["N", 0.4995, 0.3419, 0.0125], ["N", 0.6732, 0.6682, 0.0179], ["N", 0.8248, 0.992, 0.011], ["N", 0.6624, 0.1708, 0.011], ["N", 0.8422, 0.5088, 0.0127], ["N", 0.0038, 0.8372, 0.0133], ["N", 0.9909, 0.3253, 0.0124], ["Ga", 0.1676, 0.667, 0.0536], ["Ga", 0.3322, 0.9996, 0.0541], ["Ga", 0.1667, 0.1656, 0.0543], ["Ga", 0.3318, 0.4992, 0.0572], ["Ga", 0.4998, 0.8343, 0.0569], ["Ga", 0.4998, 0.3333, 0.0543], ["Ga", 0.6686, 0.6673, 0.0575], ["Ga", 0.833, 0.0003, 0.0534], ["Ga", 0.6672, 0.1676, 0.0531], ["Ga", 0.8348, 0.5013, 0.0541], ["Ga", 0.001, 0.8346, 0.0542], ["Ga", 0.9972, 0.3318, 0.0537], ["N", 0.0, 0.5, 0.0683], ["N", 0.1667, 0.8333, 0.0683], ["N", 0.0, 0.0, 0.0683], ["N", 0.1667, 0.3333, 0.0683], ["N", 0.3333, 0.6667, 0.0683], ["N", 0.3333, 0.1667, 0.0683], ["N", 0.5, 0.5, 0.0683], ["N", 0.6667, 0.8333, 0.0683], ["N", 0.5, 0.0, 0.0683], ["N", 0.6667, 0.3333, 0.0683], ["N", 0.8333, 0.6667, 0.0683], ["N", 0.8333, 0.1667, 0.0683], ["Ga", 0.0, 0.5, 0.1096], ["Ga", 0.1667, 0.8333, 0.1096], ["Ga", 0.0, 0.0, 0.1096], ["Ga", 0.1667, 0.3333, 0.1096], ["Ga", 0.3333, 0.6667, 0.1096], ["Ga", 0.3333, 0.1667, 0.1096], ["Ga", 0.5, 0.5, 0.1096], ["Ga", 0.6667, 0.8333, 0.1096], ["Ga", 0.5, 0.0, 0.1096], ["Ga", 0.6667, 0.3333, 0.1096], ["Ga", 0.8333, 0.6667, 0.1096], ["Ga", 0.8333, 0.1667, 0.1096], ["N", 0.1667, 0.6667, 0.1231], ["N", 0.3333, 1.0, 0.1231], ["N", 0.1667, 0.1667, 0.1231], ["N", 0.3333, 0.5, 0.1231], ["N", 0.5, 0.8333, 0.1231], ["N", 0.5, 0.3333, 0.1231], ["N", 0.6667, 0.6667, 0.1231], ["N", 0.8333, 1.0, 0.1231], ["N", 0.6667, 0.1667, 0.1231], ["N", 0.8333, 0.5, 0.1231], ["N", 0.0, 0.8333, 0.1231], ["N", 1.0, 0.3333, 0.1231], ["Ga", 0.1667, 0.6667, 0.1644], ["Ga", 0.3333, 1.0, 0.1644], ["Ga", 0.1667, 0.1667, 0.1644], ["Ga", 0.3333, 0.5, 0.1644], ["Ga", 0.5, 0.8333, 0.1644], ["Ga", 0.5, 0.3333, 0.1644], ["Ga", 0.6667, 0.6667, 0.1644], ["Ga", 0.8333, 1.0, 0.1644], ["Ga", 0.6667, 0.1667, 0.1644], ["Ga", 0.8333, 0.5, 0.1644], ["Ga", 0.0, 0.8333, 0.1644], ["Ga", 1.0, 0.3333, 0.1644], ["N", 0.0, 0.5, 0.1779], ["N", 0.1667, 0.8333, 0.1779], ["N", 0.0, 0.0, 0.1779], ["N", 0.1667, 0.3333, 0.1779], ["N", 0.3333, 0.6667, 0.1779], ["N", 0.3333, 0.1667, 0.1779], ["N", 0.5, 0.5, 0.1779], ["N", 0.6667, 0.8333, 0.1779], ["N", 0.5, 0.0, 0.1779], ["N", 0.6667, 0.3333, 0.1779], ["N", 0.8333, 0.6667, 0.1779], ["N", 0.8333, 0.1667, 0.1779], ["Ga", 0.0, 0.5, 0.2192], ["Ga", 0.1667, 0.8333, 0.2192], ["Ga", 0.0, 0.0, 0.2192], ["Ga", 0.1667, 0.3333, 0.2192], ["Ga", 0.3333, 0.6667, 0.2192], ["Ga", 0.3333, 0.1667, 0.2192], ["Ga", 0.5, 0.5, 0.2192], ["Ga", 0.6667, 0.8333, 0.2192], ["Ga", 0.5, 0.0, 0.2192], ["Ga", 0.6667, 0.3333, 0.2192], ["Ga", 0.8333, 0.6667, 0.2192], ["Ga", 0.8333, 0.1667, 0.2192], ["N", 0.1667, 0.6667, 0.2327], ["N", 0.3333, 1.0, 0.2327], ["N", 0.1667, 0.1667, 0.2327], ["N", 0.3333, 0.5, 0.2327], ["N", 0.5, 0.8333, 0.2327], ["N", 0.5, 0.3333, 0.2327], ["N", 0.6667, 0.6667, 0.2327], ["N", 0.8333, 1.0, 0.2327], ["N", 0.6667, 0.1667, 0.2327], ["N", 0.8333, 0.5, 0.2327], ["N", 0.0, 0.8333, 0.2327], ["N", 1.0, 0.3333, 0.2327], ["H", 0.3333, 1.0, 0.2542], ["H", 0.1667, 0.1667, 0.2542], ["H", 0.3333, 0.5, 0.2542], ["H", 0.5, 0.8333, 0.2542], ["H", 0.6667, 0.6667, 0.2542], ["H", 0.6667, 0.1667, 0.2542], ["H", 0.8333, 0.5, 0.2542], ["H", 0.0, 0.8333, 0.2542], ["H", 1.0, 0.3333, 0.2542], ["O", 0.5806, 0.9505, 0.6759], ["O", 0.6759, 0.382, 0.9604], ["O", 0.3836, 0.1703, 0.6304], ["La", 0.1405, 0.8089, 0.6782], ["O", 0.3682, 0.5887, 0.9206], ["O", 0.3373, 0.6642, 0.6294], ["O", 0.2118, 0.3359, 0.629], ["O", 0.14, 0.8158, 0.9588], ["O", 0.8457, 0.6255, 0.6987], ["O", 0.4086, 0.223, 0.8575], ["Ti", 0.7858, 0.0611, 0.8336], ["La", 0.5694, 0.5249, 0.688], ["O", 0.9144, 0.1413, 0.7741], ["O", 0.0509, 0.2279, 0.6846], ["La", 0.385, 0.8152, 0.7937], ["O", 0.6602, 0.4855, 0.8524], ["La", 0.1906, 0.6548, 0.8619], ["La", 0.5497, 0.8229, 0.7165], ["O", 0.6528, 0.8221, 0.6306], ["O", 0.4733, 0.6138, 0.7911], ["O", 0.1474, 0.8448, 0.6328], ["N", 0.8115, 0.1817, 0.6314], ["La", 0.0724, 0.3658, 0.7937], ["O", 0.935, 0.8328, 0.9106], ["Ti", 0.4984, 0.8071, 0.6477], ["La", 0.2136, 0.4726, 0.6654], ["N", 0.6526, 0.2773, 0.8929], ["O", 0.1925, 0.2373, 0.9135], ["O", 0.6633, 0.7571, 0.8924], ["La", 0.8754, 0.7956, 0.864], ["O", 0.2007, 0.3741, 0.9655], ["O", 0.3643, 0.5311, 0.8576], ["La", 0.7594, 0.7855, 0.7836], ["O", 0.4743, 0.9416, 0.9638], ["O", 0.2399, 0.2823, 0.8184], ["Ti", 0.8803, 0.8027, 0.7092], ["O", 0.1919, 0.0784, 0.7517], ["N", 0.8418, 0.3898, 0.8088], ["La", 0.1677, 0.2755, 0.8665], ["O", 0.3469, 0.369, 0.6823], ["La", 0.313, 0.7718, 0.933], ["O", 0.0471, 0.3992, 0.8836], ["Ti", 0.5542, 0.36, 0.8787], ["O", 0.3531, 0.1764, 0.9596], ["Ti", 0.6633, 0.2481, 0.7951], ["Ti", 0.3901, 0.5463, 0.7565], ["La", 0.5966, 0.1658, 0.941], ["O", 0.5791, 0.3313, 0.7089], ["O", 0.0424, 0.8588, 0.7968], ["Ti", 0.8437, 0.3469, 0.6453], ["O", 0.954, 0.2209, 0.8346], ["O", 0.7268, 0.7998, 0.6942], ["La", 0.0235, 0.3113, 0.9348], ["O", 0.5021, 0.4643, 0.9003], ["O", 0.7969, 0.2959, 0.6817], ["La", 0.3977, 0.406, 0.943], ["O", 0.5413, 0.6007, 0.7335], ["O", 0.6912, 0.3615, 0.6315], ["O", 0.9913, 0.0259, 0.6311], ["N", 0.3298, 0.6742, 0.7483], ["O", 0.6463, 0.089, 0.8148], ["La", 0.7855, 0.8754, 0.938], ["La", 0.2353, 0.0554, 0.8218], ["La", 0.4255, 0.1555, 0.7395], ["O", 0.3473, 0.0251, 0.6944], ["Ti", 0.1104, 0.8916, 0.7615], ["O", 0.0833, 0.74, 0.7385], ["O", 0.7907, 0.6069, 0.7943], ["O", 0.2392, 0.3716, 0.7565], ["O", 0.804, 0.7043, 0.9636], ["O", 0.9196, 0.8689, 0.7471], ["La", 0.9236, 0.6226, 0.9361], ["O", 0.3014, 0.9392, 0.7712], ["La", 0.0526, 0.1555, 0.7299], ["O", 0.082, 0.0135, 0.8584], ["La", 0.173, 0.0162, 0.9264], ["N", 0.8062, 0.1404, 0.9534], ["O", 0.4733, 0.9514, 0.629], ["La", 0.8449, 0.3516, 0.8618], ["N", 0.6717, 0.2075, 0.7571], ["Ti", 0.4718, 0.6399, 0.8886], ["O", 0.1366, 0.5999, 0.6972], ["O", 0.0045, 0.0129, 0.9591], ["La", 0.8118, 0.4156, 0.7212], ["La", 0.4773, 0.4371, 0.8197], ["O", 0.0148, 0.5014, 0.959], ["O", 0.7315, 0.0724, 0.868], ["La", 0.5321, 0.1344, 0.6625], ["Ti", 0.9358, 0.5839, 0.8095], ["O", 0.5015, 0.2573, 0.7944], ["O", 0.4467, 0.6719, 0.6772], ["N", 0.0257, 0.9439, 0.6913], ["O", 0.9552, 0.6199, 0.8474], ["Ti", 0.1466, 0.6134, 0.7352], ["O", 0.1149, 0.6937, 0.9033], ["O", 0.0144, 0.445, 0.7486], ["O", 0.3806, 0.9975, 0.912], ["O", 0.4171, 0.7819, 0.8835], ["La", 0.2009, 0.1501, 0.6589], ["La", 0.4904, 0.023, 0.8704], ["O", 0.3208, 0.8915, 0.8358], ["O", 0.1264, 0.6073, 0.8057], ["O", 0.0141, 0.4921, 0.6323], ["O", 0.6178, 0.9032, 0.7668], ["Ti", 0.7472, 0.0844, 0.7571], ["La", 0.8408, 0.0333, 0.6658], ["O", 0.5016, 0.6615, 0.9771], ["O", 0.7811, 0.8941, 0.8278], ["O", 0.7907, 0.0601, 0.7221]]}, "definitions": "The barrier for holes is the channel's valence edge less the insulator's, and that for electrons is the insulator's conduction edge less the channel's. By our own rule, the glass's valence edge passes over one filled level for every 20 anions, which in oxides usually puts it 0.2 to 0.7 eV under the highest, and with nitrogen can put it further. Its conduction edge passes over up to as many empty levels that are spread over fewer than ten atoms.", "run_times": ["r²SCAN and HSE06 on the channel's crystal (4 atoms): 11 s on 16 vCPUs (Intel Xeon).", "melt, quench and vibrations of the glass with PET-MAD, 6 runs (95 atoms): 1,873 to 1,937 s each on 4 vCPUs (AMD EPYC).", "r²SCAN relaxation of the glass in the DFT code, 6 runs (95 atoms): 375 to 842 s each on 16 vCPUs (Intel Xeon).", "levels of the glass in the DFT code, once with HSE06 and twice with dielectric-dependent PBE0, 6 runs (95 atoms): 301 to 638 s each on 16 vCPUs (AMD EPYC, Intel Xeon).", "melt and quench of the insulator on the channel with PET-MAD, 10 runs (277 atoms): 719 to 3,154 s each on 16 vCPUs (AMD EPYC, Intel Xeon).", "r²SCAN relaxation of the stack in the DFT code, 10 runs (367 atoms): 475 to 1,443 s each on 16 vCPUs (AMD EPYC, Intel Xeon)."]}